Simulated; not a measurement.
{"formula": "CeNiSn", "space_group": "Pnma", "property": "band gap", "method": {"name": "HSE06, without phonons or spin–orbit coupling", "program": "our DFT code", "known_error": "In our tests HSE06 closed several narrow gaps, of up to 0.3 eV, and an optical one of 0.75 eV. A zero can also be false where the real crystal has a lower symmetry."}, "notes": ["The remaining notes are on the crystal's structure and ground state.", "A real form can lie above another if it is made at high pressure or temperature. DFT can also misrank two forms, as r²SCAN puts rutile above anatase, and hcp Co above bcc.", "r²SCAN leaves the 4f electron of trivalent Ce at the Fermi level, which can make an insulator a metal. A partly filled 4f shell has several states in r²SCAN, and a calculation can end in one that is up to 0.1 eV per atom above the lowest.", "r²SCAN can give a metal moments that are too large, or that the real one lacks, and can choose the wrong order."], "caution": "The crystal's structure or ground state is in some doubt; see the notes after the results.", "values": {"band_gap_eV": 0.0}, "structure": {"cell": {"a": 7.575, "b": 4.642, "c": 7.377}, "sites": [["Ce", "4c", 0.0264, 0.25, 0.1935], ["Ni", "4c", 0.312, 0.25, 0.9258], ["Sn", "4c", 0.1809, 0.25, 0.5973]], "relaxed_in": "r²SCAN", "starting_structure": "a measured one from the Crystallography Open Database"}, "ground_state": {"method": "r²SCAN", "program": "our DFT code", "energy_above_hull_meV_per_atom": 27, "band_gap_eV": 0.0, "band_gap_with_spin_orbit_eV": 0.0, "magnetic_order": "antiferromagnetic", "kind_of_order_is_decided_in_this_method": false}, "repeats": [{"of": "relaxation and ground state", "report": ["VASP relaxed CeNiSn again in r²SCAN, from our DFT code's structure but with its own starting spins, with VASP's own PAW files and energies of the elements. Our DFT code's values are in brackets.", "It has space group Pnma, with a = 7.553 Å (7.575 Å), b = 4.637 Å (4.642 Å), c = 7.427 Å (7.377 Å), and no atom shifted by more than 0.022 Å within the cell.", "Formation energy: −0.629 eV per atom (−0.626).", "Volume: 21.68 Å³ per atom (21.62).", "Gap in HSE06: 0.00 eV (0.00).", "Gap in r²SCAN: 0.00 eV (0.00).", "Net moment: 0.00 μB per formula unit (0.00).", "Largest site moment: 0.87 μB (0.87).", "Magnetism: undecided, since the lowest states are too close to rank with confidence. One has a net moment of 0.9 μB per formula unit, and the results here are for another, which is antiferromagnetic, with no net moment. Spins are parallel out to 3.73 Å, and opposed in half of the Ce–Ce pairs at 3.86 Å and in none at 4.64 Å. The spins form (101) layers 2.1 to 3.2 Å apart, two up and two down. The moments within atomic spheres, whose radii are about 0.4 of each atom's shortest bond and so grow with it, are Ce ±0.87, Ni ±0.07 μB.", "This is the lowest state found from seven collinear starts (eight more did not converge). On the structure relaxed from parallel spins, rougher runs with fewer k-points give the states these energies in meV per Ce, by the share of Ce–Ce pairs that are opposed: this order (none at 3.73 Å and half at 3.86 Å), −3.4; parallel, 0; none at 3.73 Å and all at 3.86 Å, +0.6; all at 3.73 Å and all at 3.86 Å, +5.0. With the full k-points, and relaxed only where that promised a gain, this state lies 4.5 meV per Ce below parallel spins. Relaxing this order promised next to no gain, so its structure is the one to which the parallel start relaxed. The list leaves out further states, from +5.5 up."], "run_times": {"this_calculation": ["The learned potential PET-OMat, finite-difference Hessian to precondition DFT's relaxation (12 atoms): 9 s on 4 vCPUs (AMD EPYC).", "Our DFT code, HSE06 single point with band energies (24 atoms, 2 k-points, bands at 2 k-points, spin-polarised): 21 min on 16 vCPUs (AMD EPYC)."]}}], "notes_on_the_results": {"notes": ["The remaining notes are on the crystal's structure and ground state.", "The crystal lies 27 meV per atom above another structure of this formula, one built by analogy with a form of ThNiSn, in space group F-43m.", "The magnetic order is undecided, since the lowest states are too close to rank with confidence."]}, "run_times": {"this_property": ["Our DFT code, HSE06 single point with band energies, 2 runs (24 atoms, 32 k-points, bands at 7 k-points, spin-polarised): 2.2 h each on 32 vCPUs (AMD EPYC).", "Our DFT code, PBEsol+U single point, with its SCF unconverged (24 atoms, 4 k-points, spin-polarised): 7.2 min on 16 vCPUs (AMD EPYC).", "Our DFT code, PBEsol+U single point, 2 runs (24 atoms, 4 k-points, spin-polarised): 48 s to 15 min each on 4 vCPUs (AMD EPYC).", "Our DFT code, PBEsol+U search for the lowest filling of the orbitals (24 atoms, 4 k-points, spin-polarised, light settings): 4.0 min on 4 vCPUs (AMD EPYC).", "Together these used 143 vCPU-hours."]}}